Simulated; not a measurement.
{"formula": "Cs2HfF6", "space_group": "P-3m1", "property": "point defect", "of": {"defect": "interstitial H"}, "method": {"name": "HSE06 supercell at one k-point, with the atoms held where r²SCAN left them after a search in PBEsol, and corrected for its size", "program": "VASP 6.6.1, with our DFT code for the band gap and the permittivities, and pydefect 0.10.1 for the correction", "known_error": "Hydrogen's levels were 0.09 eV from measured ones on average in eight semiconductors, though in wide gaps it came out deep where a shallow state is also seen."}, "notes": ["Charges from +1 to −1 were calculated, in a supercell of 54 atoms whose images lie 10.0 Å apart. There, at one mean-value k-point, away from Γ, VASP relaxed ten defect structures with PBEsol, and then, with r²SCAN, the best at each charge that the defect held. A relaxation stops, often at its first step in the second functional, once it is predicted to gain under 4 meV more in the first or 8 meV in the second, and that gain is counted. One that runs out of steps may have up to 50 meV left. The size correction (after Kumagai and Oba) uses a static permittivity of 7.2 to 7.5 by axis.", "Only its likeliest places were calculated, so a lower one may have been missed. Only the nearest neighbours are listed, so longer bonds may be left out.", "The remaining notes are on the crystal's structure and ground state.", "The gap of a halide in r²SCAN is typically 25 to 35% too narrow, by our tests."], "caution": "Some of these results are doubtful; see the notes after them.", "structure": {"cell": {"a": 6.382, "c": 4.982}, "sites": [["Cs", "2d", "1/3", "2/3", 0.3033], ["Hf", "1a", 0, 0, 0], ["F", "6i", 0.1514, 0.8486, 0.7778]], "relaxed_in": "r²SCAN", "starting_structure": "a measured one from the Crystallography Open Database"}, "values": {"host_band_gap_eV": 9.58, "stable_charges": [1, -1], "transition_levels": [{"charges": "+1/-1", "above_valence_band_eV": 6.41, "below_conduction_band_eV": 3.17}]}, "ground_state": {"method": "r²SCAN", "program": "our DFT code", "energy_above_hull_meV_per_atom": 0, "magnetic_order": "none"}, "notes_on_the_results": {"notes": ["VASP then ran HSE06 on three of the defect's structures and on the perfect cell, with the atoms held. Those are the states that were stable in r²SCAN or might become so, and the hybrid hasn't tested any other charge. The valence-band top is the perfect cell's highest level, moved by r²SCAN's step from its k-point to the true top, and the gap of 9.6 eV is HSE06's by our DFT code. These values leave out spin–orbit coupling, which narrows the ground state's gap by 0.06 eV.", "As the Fermi level rises through the gap, the defect's charge goes from +1 to −1. (+1/−1) lies 6.41 eV above the valence-band top and 3.17 eV below the conduction-band bottom. It takes more than one electron at once (negative U), and there the charge 0 lies 0.97 eV higher.", "Counting from the valence-band top, the study from r²SCAN's energies, in the same gap, has (+1/−1) at 6.26 eV.", "At a charge of +1, it has 2 F at 1.14 Å. At a charge of −1, it has 2 Hf at 2.01 Å and 6 F at 2.38 Å.", "HSE06 often makes so wide a gap too narrow, by a few tenths of an eV or, in the widest, by over 2 eV, so levels may lie further from one edge or both than is given, and one just inside the true gap may be missed.", "The remaining notes are on the crystal's structure and ground state.", "Learned potentials relaxed some other structures of this formula and put them higher, and DFT didn't calculate them, so one may still be lower."]}, "run_times": {"this_property": ["Our DFT code, r²SCAN single point (9 atoms, 60 k-points): 3 s on 4 vCPUs (Intel Xeon Platinum 8488C).", "Our DFT code, HSE06 single point with band energies (9 atoms, 36 k-points, bands at 2 k-points): 36 s on 16 vCPUs (Intel Xeon).", "Our DFT code, r²SCAN single point with band energies (9 atoms, 150 k-points, bands at 4 k-points): 8 s on 4 vCPUs (Intel Xeon 6975P-C).", "Our DFT code, r²SCAN DFPT Γ-point phonons, permittivity and Born charges with their ground state (9 atoms, 60 k-points, further k-points of its own for the field's response): 32 s on 4 vCPUs (AMD EPYC).", "pydefect, finite-size charge corrections, 12 runs: 2 to 3 s each on 4 vCPUs (AMD EPYC), summing to 28 s.", "Its runs, timed or not, include those on the perfect crystal, and the semilocal search for the defect's structures."]}}